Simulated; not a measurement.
{"formula": "Sr17Ge6N14", "space_group": "P-1", "property": "band gap", "method": {"name": "HSE06, without phonons or spin–orbit coupling, but for the values that name the coupling", "program": "dft", "known_error": "In our tests on 27 semiconductors to which it gave under 1 eV, HSE06 missed the measured gap by 0.2 eV on average."}, "notes": ["Coordinates of k are in the reciprocal axes of the conventional cell."], "values": {"band_gap_eV": 0.56, "gap_type": "indirect, but nearly direct", "valence_top_at": "zone-boundary point k = (0, 0.5, 0)", "conduction_bottom_at": "Γ", "least_direct_gap_eV": 0.57, "least_direct_gap_at": "Γ", "band_gap_with_spin_orbit_eV": 0.56}, "structure": {"cell": {"a": 7.583, "b": 9.716, "c": 11.663, "alpha": 103.45, "beta": 95.15, "gamma": 109.78}, "sites": [["Sr", "1a", 0, 0, 0], ["Sr", "2i", 0.0416, 0.6393, 0.901], ["Sr", "2i", 0.0792, 0.7686, 0.3813], ["Sr", "2i", 0.139, 0.9695, 0.7155], ["Sr", "2i", 0.1998, 0.5885, 0.5829], ["Sr", "2i", 0.3415, 0.0875, 0.2496], ["Sr", "2i", 0.3604, 0.7292, 0.1662], ["Sr", "2i", 0.4196, 0.3206, 0.5651], ["Sr", "2i", 0.4638, 0.3999, 0.1312], ["Ge", "1d", 0.5, 0, 0], ["Ge", "1f", 0.5, 0, 0.5], ["Ge", "2i", 0.1729, 0.3175, 0.8716], ["Ge", "2i", 0.2031, 0.3588, 0.331], ["N", "2i", 0.0597, 0.83, 0.162], ["N", "2i", 0.0786, 0.2946, 0.4539], ["N", "2i", 0.1011, 0.2032, 0.1866], ["N", "2i", 0.1565, 0.5369, 0.3207], ["N", "2i", 0.2453, 0.4902, 0.9953], ["N", "2i", 0.3257, 0.2988, 0.7655], ["N", "2i", 0.4667, 0.3815, 0.3536]], "relaxed_in": "r²SCAN", "starting_structure": "a calculated one from the Open Quantum Materials Database"}, "ground_state": {"method": "r²SCAN", "program": "dft", "energy_above_hull_meV_per_atom": 14, "band_gap_eV": 0.34, "magnetic_order": "none"}, "notes_on_the_results": {"notes": ["Spin–orbit coupling doesn't change the gap in r²SCAN on this structure, and so is taken not to change HSE06's."]}, "run_times": {"this_property": ["HSE06 single point with band energies (37 atoms, 12 k-points, bands at 6 k-points): 72 s on 32 vCPUs (Intel Xeon).", "r²SCAN+SOC single point with band energies (37 atoms, 24 k-points, with a search for the band edges over many further k-points): 62 s on 16 vCPUs (Intel Xeon).", "Together these used 55 vCPU-minutes.", "Of these, the runs added for a study of the band edges with spin–orbit coupling (methods run: r²SCAN+SOC) used 17 vCPU-minutes.", "A calculation may also rest on runs that weren't added for it."]}}